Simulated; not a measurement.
{"formula": "La5Rh2Sb", "space_group": "I4/mcm", "property": "magnetic moments under pressure", "method": {"name": "r²SCAN, from cells of slightly less and more volume with the shape and atoms relaxed, at 0 K", "program": "dft", "known_error": "In our tests of r²SCAN on three strongly magnetic metals, the net moment's fall with pressure was within 12% of the measured one in two of them, but three times too small in YFe₂, and in 29 crystals whose d ln m/d ln V was 1 or more, another meta-GGA found no magnetic order in half, and typically differed by a factor of two in the rest."}, "notes": ["The values leave out spin–orbit coupling."], "caution": "Some of these results are doubtful; see the notes after them.", "structure": {"cell": {"a": 8.168, "c": 13.892}, "sites": [["La", "4c", 0, 0, 0], ["La", "16l", 0.1579, 0.6579, 0.1353], ["Rh", "8h", 0.3559, 0.8559, 0], ["Sb", "4a", 0, 0, 0.25]], "relaxed_in": "r²SCAN", "starting_structure": "a calculated one, made by putting other elements into a structure from the Materials Project or the Crystallography Open Database and relaxing it with the learned potential PET-OMat"}, "values": {"log_moment_slope_with_log_volume": 3.18, "hydrostatic_bulk_modulus_GPa": 52.5}, "ground_state": {"method": "r²SCAN", "program": "dft", "energy_above_hull_meV_per_atom": 34, "magnetic_order": "ferromagnetic", "kind_of_order_is_decided_in_this_method": false}, "notes_on_the_results": {"notes": ["With 2% less and more volume (steps of 0.02 in ln V), and the shape and atoms relaxed, in the same magnetic order, the pressure changes by +1.10 and −1.00 GPa, which is a bulk modulus of 52.5 GPa. Each 1% of volume changes a by 0.26% and c by 0.48%.", "The integral of the spin density's size, which is 0.11 μB per atom, changes by −6.38% when squeezed and by +6.34% when stretched, so d ln m/d ln V is 3.18. The net moment changes by −0.034 and +0.040 μB per formula unit.", "Its elastic constants didn't settle whether the structure is mechanically stable, and these results are for it with its symmetry kept.", "The remaining notes are on the crystal's structure and ground state.", "The magnetic order is undecided, since the lowest states are too close to rank with confidence. DFT often gives a metal weak moments that the real one lacks, so this one's may not be real."]}, "run_times": {"this_property": ["r²SCAN relaxation in a fixed cell, 7 runs (16 atoms, 200 k-points, spin-polarised): from 74 s (3 steps) to 3.2 min (4 steps) on 16 vCPUs (Intel Xeon), summing to 14 min."]}}